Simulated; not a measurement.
{"material": "Y2C3", "space_group": "I-43d (220)", "method": "Plane-wave PAW DFT in our DFT code, on a perfect, fully ordered crystal, which may really be disordered, or stable only at another pressure or temperature. The main method, r²SCAN, relaxed it at 0 K within its space group, and searched its primitive cell for a lower electronic or magnetic state. Its Fermi surface is in r²SCAN, PBEsol, LAK (the meta-GGA of Lebeda, Aschebrock and Kümmel), HSE06 and r²SCAN with spin–orbit coupling, all from that structure and any moments, with no further search. Spin–orbit coupling is left out unless it's named. The interpolated bands were cut into sheets at a row of energies, for a thermal mean at 295 K, and Chambers's formula was summed over the electrons' semiclassical orbits on them, without magnetic breakdown. Except in any section on phonons, the scattering isn't calculated. Every state is assumed to have either the same mean free path λ or the same relaxation time, whose size then cancels from the weak-field Hall coefficient. In r²SCAN with spin–orbit coupling the sheets are the program's coarser ones, since the run with the usual ones failed. The Hall tensors for assumed scattering in r²SCAN with spin–orbit coupling, at 295 K, and any bands' parts of them, come instead from further runs, in which our own code summed the weak-field limit of Chambers's formula over the sheets' triangles, with no orbits. Those sheets were cut at the usual accuracy.", "definitions": "The Hall tensor R is that of E = (R B) × J, and is negative for electrons. Its mean is a third of its trace. The Hall density is 1/|eR|, from that mean, and counts the carriers only for a single round pocket. ρλ is the resistivity times an equal path, and its mean is that of the mean conductivity. The Hall mobility is the size of the mean R over the mean resistivity, so in an anisotropic metal it mixes directions. It's left out where the anisotropy is extreme, or puts it above the mobility for every choice of axes. The ballistic conductance is per area of the named plane. x lies along a, y in the plane of a and b, and z at right angles to both.", "tests": "Our tests, as shares of a Hall tensor's largest component (or of 0.5e-10 m³/C, if that is more), for assumed scattering: in the main method, finer meshes and sheets moved about 4,000 metals' tensors at 0 K by a median 0.3%, about one in 100 by over 10%, and the worst by 56%. Our own sum over the triangles stands in for the orbits where the usual sheets failed, where ρλ differs over tenfold between directions, or where the tensors at 0 and 295 K lie very far apart. In PBEsol, VASP with BoltzTraP2 repeated 131 cells of up to 8 atoms within a median 2.5% for equal paths and 5% for equal times, though a tenth were over about 20% off, and the worst 73%. The finer settings moved the mean transverse magnetoresistance at 100 T nm by a median 0.3% of itself and up to 20%, where it's over 0.001%. HSE06's k-mesh is twice as coarse as the others', and neither it nor the phonons' meshes were tested.", "lab_check": "Our Hall coefficients missed their lab check, which was fixed beforehand for equal paths. In 15 nonmagnetic compounds at room temperature, two of them silicides and none an aluminide, the main method's differed from the measured ones by a median 59%, with one sign wrong, and 5 of 14 elements' signs were wrong too. For equal times the compounds' differed by 57%, with no sign wrong. With the phonons' own scattering they differed by 39%, with no sign wrong, in the 14 that gave a value. Most of the measurements are of films or were read off figures, and three doubtful ones were left out. Other studies of three of our worst misses, which we looked for only afterwards, differ from those used by up to tenfold and lie nearer to ours, so these figures may overstate our errors up to twofold.", "series": ["The C–Y system: Hall coefficients"], "doubts": ["Some of these results are doubtful; see the notes after them."], "with_the_phonons'_scattering": "Its phonons weren't calculated, so its stability is unchecked too.", "Hall_coefficient_at_295_K_for_assumed_scattering_1e-10_m3_C": {"r²SCAN": {"equal_mean_free_paths": 12.1, "equal_relaxation_times": 18.2}, "PBEsol": {"equal_mean_free_paths": 11.8, "equal_relaxation_times": 20.6}, "LAK": {"equal_mean_free_paths": 15.2, "equal_relaxation_times": 23.1}, "HSE06": {"equal_mean_free_paths": 24.4, "equal_relaxation_times": 50.0}, "r²SCAN with spin–orbit coupling": {"equal_mean_free_paths": 12.4, "equal_relaxation_times": 19.1}}, "its_mean_for_equal_paths": {"sign": "All 5 methods with a value have it positive, though they share that assumption.", "range_across_methods_1e-10_m3_C": 12.6, "as_percent_of_their_mean_size": 83.0}, "from_that_mean": {"r²SCAN": {"sign": "as of holes", "Hall_density_1e22_per_cm3": 0.516, "Hall_density_per_atom": 0.0723, "Hall_mobility_for_each_nm_of_path_cm2_V_s": 2.19}, "PBEsol": {"sign": "as of holes", "Hall_density_1e22_per_cm3": 0.528, "Hall_density_per_atom": 0.074, "Hall_mobility_for_each_nm_of_path_cm2_V_s": 2.37}, "LAK": {"sign": "as of holes", "Hall_density_1e22_per_cm3": 0.41, "Hall_density_per_atom": 0.0575, "Hall_mobility_for_each_nm_of_path_cm2_V_s": 2.52}, "HSE06": {"sign": "as of holes", "Hall_density_1e22_per_cm3": 0.256, "Hall_density_per_atom": 0.0358, "Hall_mobility_for_each_nm_of_path_cm2_V_s": 3.3}, "r²SCAN with spin–orbit coupling": {"sign": "as of holes", "Hall_density_1e22_per_cm3": 0.505, "Hall_density_per_atom": 0.0707, "Hall_mobility_for_each_nm_of_path_cm2_V_s": 2.23}}, "by_band_in_r²SCAN_for_equal_paths": {"about": "The bands near the Fermi level, upwards in energy, but for those with next to no part. Two that a screw axis sticks together on a face of the zone count as one.", "bands": [{"percent_of_the_conductivity": 5.5, "part_of_the_mean_Hall_coefficient_1e-10_m3_C": 4.03}, {"percent_of_the_conductivity": 7.3, "part_of_the_mean_Hall_coefficient_1e-10_m3_C": 4.7}, {"percent_of_the_conductivity": 38.6, "part_of_the_mean_Hall_coefficient_1e-10_m3_C": 25.2}, {"percent_of_the_conductivity": 48.6, "part_of_the_mean_Hall_coefficient_1e-10_m3_C": -21.7}, {"percent_of_the_conductivity": 0.1, "part_of_the_mean_Hall_coefficient_1e-10_m3_C": -0.143}]}, "magnetoresistance": {"about": "The rise of the resistivity in a field, in % and to no finer than 0.001, for equal paths. It depends only on the field times the path. A mean is over fields and currents along x, y and z. These values have no lab check.", "transverse_mean": {"r²SCAN": {"100 T nm": 3.4, "1000 T nm": 110.0}, "PBEsol": {"100 T nm": 3.5, "1000 T nm": 96.0}, "LAK": {"100 T nm": 3.4, "1000 T nm": 110.0}, "HSE06": {"100 T nm": 3.5, "1000 T nm": 130.0}, "r²SCAN with spin–orbit coupling": {"100 T nm": 3.3, "1000 T nm": 110.0}}, "longitudinal_mean": {"r²SCAN": {"100 T nm": 0.91, "1000 T nm": 10.0}, "PBEsol": {"100 T nm": 1.3, "1000 T nm": 13.0}, "LAK": {"100 T nm": 0.83, "1000 T nm": 9.2}, "HSE06": {"100 T nm": 0.76, "1000 T nm": 8.5}, "r²SCAN with spin–orbit coupling": {"100 T nm": 0.88, "1000 T nm": 10.0}}}, "Fermi_surface": {"r²SCAN": {"rho_lambda_1e-16_ohm_m2": 55.1, "mean_speed_1e5_m_s": 2.12, "ballistic_conductance_1e15_S_m2": {"(001)": 0.133, "(110)": 0.136, "(111)": 0.138}}, "PBEsol": {"rho_lambda_1e-16_ohm_m2": 49.9, "mean_speed_1e5_m_s": 2.1, "ballistic_conductance_1e15_S_m2": {"(001)": 0.147, "(110)": 0.15, "(111)": 0.152}}, "LAK": {"rho_lambda_1e-16_ohm_m2": 60.4, "mean_speed_1e5_m_s": 2.08, "ballistic_conductance_1e15_S_m2": {"(001)": 0.121, "(110)": 0.124, "(111)": 0.126}}, "HSE06": {"rho_lambda_1e-16_ohm_m2": 74.0, "mean_speed_1e5_m_s": 2.38, "ballistic_conductance_1e15_S_m2": {"(001)": 0.0994, "(110)": 0.101, "(111)": 0.103}}, "r²SCAN with spin–orbit coupling": {"rho_lambda_1e-16_ohm_m2": 55.6, "mean_speed_1e5_m_s": 2.08, "ballistic_conductance_1e15_S_m2": {"(001)": 0.131, "(110)": 0.134, "(111)": 0.138}}}, "at_0_K": {"Hall_coefficient_1e-10_m3_C": {"r²SCAN": {"equal_mean_free_paths": -0.74, "equal_relaxation_times": 25.0}, "PBEsol": {"equal_mean_free_paths": 10.4, "equal_relaxation_times": 28.5}, "LAK": {"equal_mean_free_paths": -2.3, "equal_relaxation_times": 36.1}, "HSE06": {"equal_mean_free_paths": 7.64, "equal_relaxation_times": 73.0}, "r²SCAN with spin–orbit coupling": {"equal_mean_free_paths": -1.5, "equal_relaxation_times": 26.1}}, "largest_change_of_a_component_with_finer_meshes_and_sheets_in_r²SCAN": {"equal_mean_free_paths": {"1e-10_m3_C": 0.025, "percent_of_the_largest_component": 3.4}, "equal_relaxation_times": {"1e-10_m3_C": 0.04, "percent_of_the_largest_component": 0.2}}}, "copper_calculated_likewise": {"Hall_coefficient_at_295_K_1e-10_m3_C": {"with_the_phonons'_scattering": {"r²SCAN": -0.399, "PBEsol": -0.389, "RPBE": -0.477}, "equal_mean_free_paths": {"r²SCAN": -0.357, "PBEsol": -0.358, "LAK": -0.35, "HSE06": -0.375}, "equal_relaxation_times": {"r²SCAN": -0.452, "PBEsol": -0.453, "LAK": -0.444, "HSE06": -0.472}}, "transverse_magnetoresistance_at_100_T_nm_percent": {"r²SCAN": 0.027, "PBEsol": 0.027, "LAK": 0.027, "HSE06": 0.028}}, "structure_in_r²SCAN": {"conventional_cell": {"lengths_A": [8.2428, 8.2428, 8.2428], "angles_deg": [90.0, 90.0, 90.0]}, "primitive_vectors_A": [[-4.1214, 4.1214, 4.1214], [4.1214, -4.1214, 4.1214], [4.1214, 4.1214, -4.1214]], "fractional_sites": [["Y", 0.1002, 0.1002, 0.1002], ["Y", 0.5, 0.0, 0.3998], ["Y", 0.0, 0.3998, 0.5], ["Y", 0.3998, 0.5, 0.0], ["Y", 0.6002, 0.6002, 0.6002], ["Y", 0.5, 0.0, 0.8998], ["Y", 0.8998, 0.5, 0.0], ["Y", 0.0, 0.8998, 0.5], ["C", 0.25, 0.5444, 0.2944], ["C", 0.75, 0.9556, 0.2056], ["C", 0.2944, 0.25, 0.5444], ["C", 0.2056, 0.75, 0.9556], ["C", 0.5444, 0.2944, 0.25], ["C", 0.9556, 0.2056, 0.75], ["C", 0.0444, 0.75, 0.7944], ["C", 0.4556, 0.25, 0.7056], ["C", 0.75, 0.7944, 0.0444], ["C", 0.25, 0.7056, 0.4556], ["C", 0.7944, 0.0444, 0.75], ["C", 0.7056, 0.4556, 0.25]]}, "notes_on_the_results": {"doubts": ["In r²SCAN its bands' parts of the mean Hall coefficient for equal paths nearly cancel, so unequal scattering could change even its sign."]}, "run_times": ["r²SCAN relaxation of the crystal, with a search for lower electronic states, in our DFT code (20 atoms): 95 s on 32 vCPUs (AMD EPYC).", "r²SCAN Fermi sheets at 295 K, with their orbits in a magnetic field, in our DFT code (20 atoms): 127 s on 16 vCPUs (AMD EPYC).", "r²SCAN Fermi sheets at 0 K, with their orbits in a magnetic field, in our DFT code, 2 runs (20 atoms): 14 to 86 s each on 16 vCPUs (AMD EPYC, Intel Xeon).", "PBEsol Fermi sheets at 295 K, with their orbits in a magnetic field, in our DFT code (20 atoms): 246 s on 16 vCPUs (Intel Xeon).", "PBEsol Fermi sheets at 0 K, with their orbits in a magnetic field, in our DFT code (20 atoms): 20 s on 16 vCPUs (AMD EPYC).", "LAK Fermi sheets at 295 K, with their orbits in a magnetic field, in our DFT code (20 atoms): 345 s on 16 vCPUs (Intel Xeon).", "LAK Fermi sheets at 0 K, with their orbits in a magnetic field, in our DFT code (20 atoms): 45 s on 16 vCPUs (Intel Xeon).", "HSE06 Fermi sheets at 295 K, with their orbits in a magnetic field, in our DFT code (20 atoms): 329 s on 16 vCPUs (Intel Xeon).", "HSE06 Fermi sheets at 0 K, with their orbits in a magnetic field, in our DFT code (20 atoms): 293 s on 16 vCPUs (Intel Xeon).", "r²SCAN with spin–orbit coupling Fermi sheets at 295 K, with their orbits in a magnetic field, in our DFT code, in which at least one calculation stopped for want of memory: 89 s on 16 vCPUs (AMD EPYC).", "r²SCAN with spin–orbit coupling Fermi sheets at 295 K, with their orbits in a magnetic field, in our DFT code (20 atoms): 100 s on 16 vCPUs (AMD EPYC).", "r²SCAN with spin–orbit coupling Fermi sheets at 0 K, with their orbits in a magnetic field, in our DFT code (20 atoms): 47 s on 16 vCPUs (AMD EPYC).", "r²SCAN with spin–orbit coupling Fermi sheets at 295 K, for the sum over their triangles, in our DFT code (20 atoms): 558 s on 16 vCPUs (Intel Xeon)."]}